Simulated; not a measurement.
{"film": "Mo", "face": "Mo(111)", "precursor": "Mo(PhEt)2", "co_reactants": ["O3", "H2"], "abbreviations": {"PhEt": "ethylbenzene, C8H10"}, "about": "A calculated cycle of thermal atomic layer deposition (ALD), in growth on one face of the film itself, so it says nothing of nucleation on another material. Its values are calculated, and use a measurement only where they say so. The precursor and the process may never have been tried, and volatility wasn't calculated. * marks an adsorbed species, (g) a gas and (s) a solid. Formulas show which atoms are joined, and no multiple bonds.", "caveat": "In rev-vdW-DF2's tests of this slab with Cl, CO and an adatom, a finer k-mesh than the energies' moved an energy of adsorption by up to 0.03 eV (1.5%), a wider cell (where the site was the same) by 0.010 eV (0.6%), and more held layers by 0.06 eV (3.7%), where the percentages are of those energies' mean size.", "series": ["Thermal ALD on Mo(111) with O3 and then H2, in which the metal's precursor changes", "Thermal ALD on Mo(111) from Mo(PhEt)2, in which the co-reactant changes", "Thermal ALD from Mo(PhEt)2 and O3 and then H2, in which the film or its face changes"], "conditions": "Mo(PhEt)2 at 10 Pa for 2 s, then O3 at 100 Pa for 10 s, then H2 at 100 Pa for 10 s, each followed by 5 s in vacuum.", "method": {"slab": "The slab was cut from the crystal at rev-vdW-DF2's lattice (a = 3.149 Å), and is 9.7 Å thick, with its lowest 50% of atoms held. In rev-vdW-DF2 its surface energy is 8% above that of the lowest face that was tried, (110).", "dft": "Plane-wave PAW DFT in our DFT code. Each adsorbed fragment and each step was calculated alone on a slab about 11 to 14 Å wide. Learned potentials proposed poses and paths, and rev-vdW-DF2 gave the structures and the adsorbates' harmonic vibrations. r²SCAN+rVV10, optB88-vdW and RPBE are single points on those. optB88-vdW is close kin to rev-vdW-DF2, so their agreement shows little. RPBE has no dispersion, and can leave a molecule unbound on those structures, which acts as a false barrier to its landing, so its kinetics means little for bulky precursors.", "network": "The steps were listed by rule: the loss of each ligand, the scissions of small fragments, chosen transfers of H and of ligands, and the ways to volatile products. A step outside that list may be faster. A metal complex or silane that any of our cycles doses is taken only in the pose in which it lands, even where a step makes it on the face. Some have a form that is lower by 0.2 to about 2 eV, so such a step can be far too slow. A larger ligand breaks down only by the one or two routes that a rough search with the learned potential PET-MAD found easiest, and takes H in one order. That choice matters: for one Ru precursor, adding other cycles' carbon fragments cut the growth 7 to 600 times, and the precursor's own deposition thousands of times.", "rates": "Harmonic transition-state theory, on the adsorbates' own modes less a saddle's lowest, with those under 50 cm⁻¹ raised to that, and ideal gases with their full entropy. There's no tunnelling, and equivalent paths count once. Diffusion and a molecule's landing in its adsorbed state are assumed to have no barrier. An atom joins or leaves a solid, with no barrier, as a bare adatom. On a flat face a lone one usually lies well above the solid, so the last ligand may leave more easily at a real step or island. A metal atom can also do so with one of the face's O, as at a kink, and in a further run with one halogen. Either can give etching, which may or may not be real. Where DFT's layers of a compound film's own elements, or of Al or Zn, gather into islands, atoms also pass straight between those and the solids, which can speed etching as well as growth, though a step's values are a lone adatom's. Other atoms first have to leave theirs.", "simulation": "Our own mean-field rate equations, with 15 sites a nm² and nothing fitted to measurements, ran from the clean face for up to 100 cycles. Residues can go on building up for thousands, so even a growth that isn't marked as still changing may later fall, or stop. By-products never return, one with a metal, Si or B but no C or H leaves no faster than its vapour pressure in that functional allows (where it isn't also a reactant, and the calculated solids and 100 Pa of O2 can make it up; RPBE's is often many powers of ten above the others', and can give false etching), and the face keeps its structure. In a cycle, residues stay on top and block the face, and a solid that their chemical potentials favour is only noted. The precursor was also run by itself, on the steps that all its cycles on this face share, and once more with its metal's carbides, nitrides, oxides and phosphides free to grow and one atomic layer of the film within reach. Any carbon of its own can also become graphite, with no barrier, in a third such run, and in no other. In those three its own O, and its N except on a nitride, are crowded as its other fragments are. No other solid has a surface of its own, so the model can miss the growth of an oxide that ends a real window. The cycles ended sooner only where they repeated exactly, or were very slow to integrate. Any others are marked as still changing if their deposit varied by over 5% plus 0.005 atoms a nm² in the last 30, unless they swing. A swing's mean can depend on the time steps. Bare foreign adatoms that are under 1e-20 a site name no solid, unless the face also holds islands of them, or bare carbon chains.", "crowding": "A fragment's binding weakens as in DFT's layers of it, or of one with the same two or more atoms other than H, and steeply beyond the densest, which a small cell can make too sharp for a large ligand. Any other, and NH3, is raised by the layer's spreading pressure times its van der Waals footprint, and if it's volatile by at most its binding. Any attraction in DFT's layers is left out, unless single atoms gather into islands. A gas with a calculated vapour pressure counts as volatile above 1e-4 Pa, a sharp switch that can itself start or stop the growth. Only this cycle's own layers lend their curves, so another cycle on this face may crowd the same fragment differently. A molecule that may lie on top of the layer takes almost no room, so one that evaporates slowly can pile up past a layer. A metal complex's saddle is raised as its reactants are, and any other by the mean of its two sides. There are no hydrogen bonds between unlike species, so NH3 and H2O are hindered too much. In 5678 of our rev-vdW-DF2 calculations of a fragment or a saddle in a layer of another, made after this rule was chosen, the mean rise was 0.52 eV, and 0.80 eV by this rule, whose mean error was 0.50 eV (77% of the rises' mean size). 40% of those layers were of O, CO, Cl or F, and 75% on pure metals. A full layer can jam, since a step's products need their whole size in it, which can give a false lack of growth. Growth can be very sensitive to those sizes: making one residue 7% smaller cut one cycle's a hundredfold, and giving fragments that differ only in H their own sizes, in place of one, moved some onsets by over 200 K, in several functionals alike. The model also assumes that H crowds only H, that bare metal atoms crowd only each other, that a co-reactant's own O, N, halogen, Si, B, Al or Zn species crowd only each other (but for O beside a halide or oxide precursor), and that all the rest crowd each other. In DFT's layers those groups do crowd each other. The assumption stands in for a real layer's defects and for reactions on top of it, so the groups' amounts can add up to more than a real face holds. One further run has a single group. Where a layer was calculated in two cells, and its lone fragment binds more strongly in the wider one than in the narrower, that gain is left out, as is any smaller repulsion. Here an adsorbed metal atom with two or more O and nothing else is crowded as those O are, since by its footprint it would take the place of a layer of O. DFT's few cells of such oxides among O crowd them less than that, so their escape may be underestimated."}, "checks_against_measurements": ["This model missed our pass mark against published processes (70% of each outcome right, and temperatures within 50 K, better than guessing their median and 75% in order). So did an earlier version, whose cases guided its changes. It ran at its own doses, on flat faces, and is fitted to no case, but wasn't built blind to any. Growth counted, self-limited or not, at any temperature that the paper tried, unless one foreign solid stayed favoured. The figures are rev-vdW-DF2's. Its new cases are too few for a pass. Of 6 processes that grew the metal, it grew it in 3, but all of those are just old cases with one more dose. In 6 that grew an oxide or a nitride, it grew no metal, but nothing else either. For 7 precursors, its temperatures of decomposition were a mean 219 K from the published ones (42% of the absolute temperature; +162 K with its sign), or 120 K (23%; +40 K) if their carbon can become graphite, against 85 K for guessing their median. Many of the published ones are only upper bounds, and one is disputed. On the old cases, which are no test of the changes, it grew the metal in 19 of the 24 that did (RPBE in 4, and rev-vdW-DF2 in 2 if every adsorbate crowds every other), and wrongly in 3 of the 11 that didn't. It was off by 78 K (16%; +58 K) in 18 lowest reported temperatures of growth, against 47 K for guessing, and by 267 K (50%; +255 K) in 8 of decomposition, or 126 K (24%; +37 K) with graphite, against 86 K. Temperatures outside 50 to 650 °C count as those ends, and without graphite 9 of the 15 precursors didn't decompose below 650 °C. Most of the processes that grew the metal burn the ligands of Ru, Rh or Ir, and none confirms the model's growth from a chloride, or of a silicide or an aluminide.", "The model also missed our pass mark on published processes for Co, Cu, Ni, Pt, W and four nitrides, with no silicide or aluminide among them. They were listed beforehand, but the model was then changed after runs on closely related cycles, and a few weren't calculated. In rev-vdW-DF2 it grew the metal in 13 of 15 that did (7 if every adsorbate crowds every other, and 4 in RPBE), though two of those were only a Cu precursor's own decomposition. The count stayed at 13 until more of nitrogen's steps were added, which made it 14, but that came after these results had been seen, so the gain is no test. It grew the metal in just 2 of 12 more that had been set aside as poorer tests. It grew a conducting nitride in 2 of 10 that did, and only from 450 °C. Of 28 that gave an oxide, another nitride or nothing, it wrongly grew the conductor in 11 (4 with that crowding), and nothing in 14. With O₂ or O₃ as the only co-reactant, all 12 processes of Co, Cu, Ni and W really gave oxides, but it gave the metal in 7. It was off by a mean 122 K (23% of the absolute temperature; +89 K with its sign) in 11 lowest reported temperatures of growth, most of all on the nitrides, against 79 K for guessing their median. In 11 temperatures of decomposition, many only bounds and none on Cu or Ni, it was off by 264 K (51%; +264 K), or 135 K (26%; +84 K) with graphite, against 66 K. Those figures count as 650 °C the 2 that didn't grow below that, and the 7 that didn't decompose (1 with graphite).", "Against the tabulated enthalpies of 26 whole reactions of 12 precursors (halides, carbonyls and RuO₄), for each molecule of precursor, the mean absolute error was 1.57 eV (47% of the mean size) in rev-vdW-DF2, 1.59 (47%) in r²SCAN+rVV10, 1.94 (57%) in optB88-vdW and 1.76 (52%) in RPBE. Every one was too far uphill in every method, so the methods' spread doesn't show this error. VASP repeated three of them in all but RPBE, and was a further 0.05 to 0.36 eV uphill (2% to 13% of the error). In rev-vdW-DF2, 93 differences between them of over 0.3 eV (5.1 on average) were 15% off, and 95% had the right sign. So rev-vdW-DF2 missed our pass mark (0.5 eV and 15%). For 3 that burn two precursors' ligands, the mean absolute error was 5.53 eV (8.9% of the mean size) in rev-vdW-DF2, 4.46 (7.1%) in r²SCAN+rVV10, 5.67 (9.1%) in optB88-vdW and 4.88 (7.8%) in RPBE. So rev-vdW-DF2 missed our pass mark (the same).", "Against 15 barriers of small molecules on Ru, Rh, Ir and NiAl, derived from measurements (three are those of functionals that match molecular beams, one of them RPBE), the mean absolute error was 0.41 eV (46% of the mean size) in rev-vdW-DF2, 0.50 (55%) in r²SCAN+rVV10, 0.35 (39%) in optB88-vdW and 0.16 (18%) in RPBE. On average rev-vdW-DF2 put the 7 from the gas 0.56 eV (77%) too low, the 5 splittings on the surface 0.29 eV (31%) too low and the 3 recombinations 0.28 eV (22%) too high. In rev-vdW-DF2, 29 differences between them of over 0.2 eV (0.87 on average) were 58% off, and 86% had the right sign. So rev-vdW-DF2 missed our pass mark (0.2 eV and 25%, with differences under 50% off and 85% right in sign). RPBE met it. Trends between faces are barely tested. No measured case had a halogen, a precursor or a large ligand, or was on Mo or a silicide.", "Against 9 binding energies of H, O and small molecules on Ru, Rh and Ir, derived from measurements, the mean absolute error was 0.33 eV (29% of the mean size) in rev-vdW-DF2, 0.49 (43%) in r²SCAN+rVV10, 0.33 (29%) in optB88-vdW and 0.29 (25%) in RPBE. In rev-vdW-DF2, all of them were too strong. RPBE's error is mostly that of NH₃ and two alkanes, which it binds too weakly or not at all. In rev-vdW-DF2, 7 differences between them of over 0.2 eV (0.61 on average) were 25% off, and 100% had the right sign. So rev-vdW-DF2 missed our pass mark (0.2 eV and 25%, with differences under 50% off and 85% right in sign). Trends between faces are barely tested. No measured case had a halogen, a precursor or a large ligand, or was on Mo or a compound."], "this_network": {"fragments": 78, "steps": {"with a saddle": 135, "with no saddle on their lowest proposed path": 2, "with an estimated top": 2, "dropped, since a fragment of theirs falls apart by itself": 2}, "layers": 11}, "how_steps_are_given": "Each functional's list is the reaction energy and the barrier (electronic, in eV), and log10 of the rate constant per second at 200, 300 and 400 °C. All are for the bare face, and count from reactants that lie apart, so crowding changes them. A rate is the constant times each reactant's coverage, and a landing's is for one site at its dose's pressure. The bonds and the prefactor are rev-vdW-DF2's, and the prefactor goes with the electronic barrier at 300 °C. The lists of fastest steps rank only scissions, chosen transfers and desorption, and not additions or most other reverse steps, which may be faster.", "cycle": {"simulation": "rev-vdW-DF2's at 375 °C", "outcome": "growth; the deposit rises steeply with a longer dose of Mo(PhEt)2, to several layers", "its last cycle's balance for each Mo atom, to two figures, without traces but with side reactions, which an endless supply of gas can make huge": "Mo(PhEt)2(g) + 980000 O3(g) → Mo(s) + 0.22 PhEt(g) + 1.6 cyclo[C(CHCH2)CHCHCHCHCH](g) + CO2(g) + 0.069 CO(g) + 1.5 H2(g) + 1.5e+06 O2(g) + 0.8 H2O(g)", "doubt": "For its gases to leave at 375 °C, the model's crowding has to weaken their binding: O2's by at least 5.2 eV. On a real face they may stay, or react in another way.", "route": "One closed route along that cycle's net flows, for one unit of Mo. Others run beside it, so its net reaction needn't be the balance. On balance this route takes up no O3 and H2.", "net": {"reaction": "Mo(PhEt)2(g) → Mo(s) + 2 cyclo[C(CHCH2)CHCHCHCHCH](g) + 2 H2(g)", "electronic energy, and free energy at 200, 300 and 400 °C with each gas at 1 bar, in eV": {"rev-vdW-DF2": [1.46, -1.24, -1.72, -2.19], "r²SCAN+rVV10": [1.77, -0.93, -1.41, -1.88], "optB88-vdW": [1.3, -1.4, -1.87, -2.35], "RPBE": [0.83, -1.88, -2.35, -2.82]}, "agreement": "The functionals agree on the sign at 300 °C, where they differ by up to 0.94 eV, or 51% of its mean size.", "by_other_methods": {"about": "Enthalpy at 298 K, partly from measurement. The gases and the solid's free atoms are in each method, in Gaussians, with rev-vdW-DF2's vibrations. The atoms condense by their elements' measured enthalpies of sublimation (CRC Handbook, 2000), and a compound forms from its elements in rev-vdW-DF2. It has no spin–orbit coupling, whose lowering of a heavy atom would put deposition further downhill. No rate or simulation uses it. Against the tabulated enthalpies of 12 reductions of gaseous halides and oxides by H₂, the mean absolute error was 0.46 eV (20% of the mean size) in ωB97M-V, 0.55 (23%) in ωB97M(2) and 0.35 (15%) in CCSD(T). So ωB97M-V missed our pass mark (0.5 eV and 15%). On the 26 reactions by which the slabs' methods were checked, the mean absolute error was 0.72 eV (21% of the mean size) in ωB97M-V, 0.85 (25%) in ωB97M(2) and 0.32 (9.4%) in CCSD(T). On the 3 that burn ligands, the mean absolute error was 1.68 eV (2.7% of the mean size) in ωB97M-V, 1.68 (2.7%) in ωB97M(2) and 0.32 (2.1%) in CCSD(T) (on the 1 that gave a value). No scored case had Rh or Ir.", "enthalpy_at_25_°C_eV": {"CCSD(T)": 1.08, "ωB97M-V": 0.65, "ωB97M(2)": 1.57}}}, "doses": [{"dose": "Mo(PhEt)2", "sum": "Mo(PhEt)2(g) → Mo(s) + 2 cyclo[C(CHCH2)CHCHCHCHCH](g) + 2 H2(g)", "steps": [{"step": "Mo(PhEt)2(g) → Mo(PhEt)2*", "rev-vdW-DF2": [-2.61, 0.0, 3.7, 3.6, 3.6], "r²SCAN+rVV10": [-3.02, 0.0, 3.7, 3.6, 3.6], "optB88-vdW": [-2.61, 0.0, 3.7, 3.6, 3.6], "RPBE": [0.31, 0.31, -3.7, -3.2, -2.9]}, {"step": "Mo(PhEt)2* → Mo(cyclo[C(CHCH3)CHCHCHCHCH])(PhEt)* + H*", "note": "Its top isn't a converged saddle, but is held where a learned potential's was.", "rev-vdW-DF2": [-3.34, 0.0, 13.0, 13.1, 13.1], "r²SCAN+rVV10": [-3.68, 0.0, 13.0, 13.1, 13.1], "optB88-vdW": [-3.11, 0.0, 13.0, 13.1, 13.1], "RPBE": [-2.86, 0.0, 13.0, 13.1, 13.1], "log10_prefactor": 13.1}, {"step": "Mo(cyclo[C(CHCH3)CHCHCHCHCH])(PhEt)* → Mo(PhEt)* + cyclo[C(CHCH3)CHCHCHCHCH]*", "rev-vdW-DF2": [-0.32, 0.48, 7.7, 8.6, 9.2], "r²SCAN+rVV10": [-0.33, 0.51, 7.4, 8.3, 9.0], "optB88-vdW": [-0.43, 0.43, 8.2, 9.0, 9.5], "RPBE": [-0.88, 0.43, 8.2, 9.0, 9.6], "bonds_at_the_saddle": "Mo–C 2.95 Å", "log10_prefactor": 12.8}, {"step": "Mo(PhEt)* → Mo(cyclo[C(CHCH3)CHCHCHCHCH])* + H*", "rev-vdW-DF2": [-0.24, 0.47, 9.0, 9.5, 9.9], "r²SCAN+rVV10": [-0.28, 0.45, 9.3, 9.7, 10.1], "optB88-vdW": [-0.24, 0.59, 7.8, 8.5, 9.0], "RPBE": [-0.04, 1.02, 3.2, 4.7, 5.8], "bonds_at_the_saddle": "C–H 1.48 Å", "log10_prefactor": 13.7}, {"step": "Mo(cyclo[C(CHCH3)CHCHCHCHCH])* → Mo* + cyclo[C(CHCH3)CHCHCHCHCH]*", "note": "Its lowest proposed path only rose, with no saddle, so the barrier is a lower bound for that path.", "rev-vdW-DF2": [0.23, 1.14, 1.5, 3.4, 4.8], "r²SCAN+rVV10": [0.22, 1.13, 1.6, 3.5, 4.9], "optB88-vdW": [0.25, 1.24, 0.4, 2.5, 4.0], "RPBE": [0.63, 1.66, -4.1, -1.1, 0.9], "log10_prefactor": 13.5}, {"step": "cyclo[C(CHCH3)CHCHCHCHCH]* → cyclo[C(CHCH2)CHCHCHCHCH]* + H*", "times": "2", "rev-vdW-DF2": [-0.31, 0.41, 10.6, 11.1, 11.4], "r²SCAN+rVV10": [-0.44, 0.42, 10.5, 11.0, 11.3], "optB88-vdW": [-0.23, 0.47, 10.0, 10.5, 11.0], "RPBE": [-0.13, 0.44, 10.3, 10.8, 11.2], "bonds_at_the_saddle": "C–H 1.54 Å", "log10_prefactor": 14.7}, {"step": "cyclo[C(CHCH2)CHCHCHCHCH]* → cyclo[C(CHCH2)CHCHCHCHCH](g)", "times": "2", "rev-vdW-DF2": [3.16, 3.16, -15.4, -9.3, -5.2], "r²SCAN+rVV10": [3.64, 3.64, -20.4, -13.5, -8.7], "optB88-vdW": [2.96, 2.96, -13.3, -7.6, -3.7], "RPBE": [1.12, 1.12, 6.3, 8.6, 10.1], "log10_prefactor": 18.4}, {"step": "2 H* → H2*", "times": "2", "rev-vdW-DF2": [0.9, 1.0, 2.9, 4.7, 6.0], "r²SCAN+rVV10": [1.05, 1.12, 1.6, 3.7, 5.1], "optB88-vdW": [0.91, 1.03, 2.6, 4.5, 5.8], "RPBE": [0.9, 1.0, 2.9, 4.7, 6.0], "bonds_at_the_saddle": "H–H 1.21 Å", "log10_prefactor": 13.5}, {"step": "H2* → H2(g)", "times": "2", "rev-vdW-DF2": [0.22, 0.22, 12.4, 12.7, 12.9], "r²SCAN+rVV10": [0.3, 0.3, 11.6, 12.0, 12.3], "optB88-vdW": [0.19, 0.19, 12.8, 13.0, 13.1], "RPBE": [0.03, 0.03, 13.0, 13.1, 13.1], "log10_prefactor": 14.7}, {"step": "Mo* → Mo(s)", "reaction_energy_eV": {"rev-vdW-DF2": -0.21, "r²SCAN+rVV10": -0.24, "optB88-vdW": -0.19, "RPBE": -0.17}}]}]}, "competing_reactions": {"fastest_steps_of_each_reactant_and_ligand": {"Mo(PhEt)2*": [{"step": "Mo(PhEt)2* → Mo(cyclo[C(CHCH3)CHCHCHCHCH])(PhEt)* + H*", "values": "as above"}, {"step": "Mo(PhEt)2* → Mo(PhEt)* + PhEt*", "rev-vdW-DF2": [-3.13, 0.15, 11.0, 11.3, 11.5], "r²SCAN+rVV10": [-3.42, 0.21, 10.3, 10.8, 11.1], "optB88-vdW": [-2.97, 0.1, 11.5, 11.7, 11.9], "RPBE": [-3.24, 0.05, 12.1, 12.2, 12.3], "bonds_at_the_saddle": "Mo–C 2.90 Å", "log10_prefactor": 12.6}, {"step": "Mo(PhEt)2* + O* → Mo(PhEt)* + cyclo[C(CH2CH3)CHCH(O)CHCHCH]*", "note": "Its top isn't a converged saddle, but is held where a learned potential's was.", "rev-vdW-DF2": [-1.99, 6.5, 7.6, 8.3], "r²SCAN+rVV10": [-2.28, 0.49, 7.0, 8.0, 8.6], "optB88-vdW": [-1.85, 0.56, 6.3, 7.4, 8.1], "RPBE": [-2.31, 0.44, 7.6, 8.4, 9.0], "log10_prefactor": 12.3}, {"step": "Mo(PhEt)2* → Mo(PhEt)2(g)", "rev-vdW-DF2": [2.61, 2.61, -10.8, -5.8, -2.3], "r²SCAN+rVV10": [3.02, 3.02, -15.1, -9.3, -5.3], "optB88-vdW": [2.61, 2.61, -10.7, -5.7, -2.3], "RPBE": [-0.31, 0.0, 13.0, 13.1, 13.1], "log10_prefactor": 17.2}], "H2*": [{"step": "H2* → H2(g)", "values": "as above"}, {"step": "H2* → 2 H*", "rev-vdW-DF2": [-0.9, 0.1, 12.6, 12.6, 12.7], "r²SCAN+rVV10": [-1.05, 0.07, 12.9, 12.9, 12.9], "optB88-vdW": [-0.91, 0.12, 12.4, 12.5, 12.5], "RPBE": [-0.9, 0.1, 12.6, 12.6, 12.7], "bonds_at_the_saddle": "H–H 1.21 Å", "log10_prefactor": 13.5}], "PhEt*": [{"step": "PhEt* → cyclo[C(CHCH3)CHCHCHCHCH]* + H*", "rev-vdW-DF2": [0.26, 11.3, 11.6, 11.9], "r²SCAN+rVV10": [-0.59, 0.27, 11.2, 11.5, 11.8], "optB88-vdW": [-0.57, 0.3, 10.9, 11.3, 11.5], "RPBE": [-0.5, 0.33, 10.6, 11.0, 11.3], "bonds_at_the_saddle": "C–H 1.56 Å", "log10_prefactor": 13.9}, {"step": "PhEt* + O* → cyclo[C(CHCH3)CHCHCHCHCH]* + OH*", "rev-vdW-DF2": [0.09, 0.72, 6.5, 7.6, 8.4], "r²SCAN+rVV10": [0.05, 0.75, 6.2, 7.4, 8.2], "optB88-vdW": [0.03, 0.74, 6.3, 7.4, 8.3], "RPBE": [-0.1, 0.66, 7.2, 8.2, 8.9], "bonds_at_the_saddle": "C–H 1.50 Å, H–O 1.29 Å", "log10_prefactor": 13.9}, {"step": "PhEt* → PhEt(g)", "rev-vdW-DF2": [2.04, 2.04, -4.0, -0.1, 2.6], "r²SCAN+rVV10": [2.41, 2.41, -7.9, -3.3, -0.1], "optB88-vdW": [1.88, 1.88, -2.3, 1.3, 3.8], "RPBE": [0.08, 0.08, 13.0, 13.1, 13.1], "log10_prefactor": 17.9}]}, "the_precursor_alone": {"about": "One dose and purge of the precursor on the clean face at 400 °C, in rev-vdW-DF2's simulation.", "gases_given_off_less_taken_up_per_nm2": {"H2(g)": 9.9, "Mo(PhEt)2(g)": -2.1, "cyclo[C(CHCH2)CHCHCHCHCH](g)": 1.7, "PhEt(g)": 0.41}, "left_on_each_nm2": {"C2*": 2.2, "CCCHCHCC*": 2.0, "Mo*": 0.97}, "one_of_its_routes": "Mo(PhEt)2(g) → Mo(s) + 2 cyclo[C(CHCH2)CHCHCHCHCH](g) + 2 H2(g)", "steps": [{"step": "Mo(PhEt)2(g) → Mo(PhEt)2*", "values": "as above"}, {"step": "Mo(PhEt)2* → Mo(cyclo[C(CHCH3)CHCHCHCHCH])(PhEt)* + H*", "values": "as above"}, {"step": "Mo(cyclo[C(CHCH3)CHCHCHCHCH])(PhEt)* → Mo(PhEt)* + cyclo[C(CHCH3)CHCHCHCHCH]*", "values": "as above"}, {"step": "Mo(PhEt)* → Mo(cyclo[C(CHCH3)CHCHCHCHCH])* + H*", "values": "as above"}, {"step": "Mo(cyclo[C(CHCH3)CHCHCHCHCH])* → Mo* + cyclo[C(CHCH3)CHCHCHCHCH]*", "values": "as above"}, {"step": "cyclo[C(CHCH3)CHCHCHCHCH]* → cyclo[C(CHCH2)CHCHCHCHCH]* + H*", "times": "2", "values": "as above"}, {"step": "cyclo[C(CHCH2)CHCHCHCHCH]* → cyclo[C(CHCH2)CHCHCHCHCH](g)", "times": "2", "values": "as above"}, {"step": "2 H* → H2*", "times": "2", "values": "as above"}, {"step": "H2* → H2(g)", "times": "2", "values": "as above"}, {"step": "Mo* → Mo(s)", "values": "as above"}]}, "by_thermodynamics": {"about": "Each reactant's most favourable overall reaction by itself or with the film, whatever its rate, among the calculated solids and this network's gases, by rev-vdW-DF2's free energy at 300 °C.", "Mo(PhEt)2": {"reaction": "31 Mo(s) + Mo(PhEt)2(g) → 16 Mo2C(s) + 10 H2(g)", "electronic energy, and free energy at 200, 300 and 400 °C with each gas at 1 bar, in eV": {"rev-vdW-DF2": [-8.81, -16.41, -17.45, -18.54], "r²SCAN+rVV10": [-7.02, -14.62, -15.66, -16.75], "optB88-vdW": [-8.04, -15.63, -16.67, -17.76], "RPBE": [-4.61, -12.21, -13.25, -14.34]}, "agreement": "The functionals agree on the sign at 300 °C, where they differ by up to 4.20 eV, or 27% of its mean size."}, "O3": {"reaction": "3/2 Mo(s) + O3(g) → 3/2 MoO2(s)", "electronic energy, and free energy at 200, 300 and 400 °C with each gas at 1 bar, in eV": {"rev-vdW-DF2": [-10.72, -9.65, -9.43, -9.23], "r²SCAN+rVV10": [-11.53, -10.45, -10.24, -10.03], "optB88-vdW": [-11.21, -10.13, -9.92, -9.71], "RPBE": [-9.26, -8.18, -7.97, -7.76]}, "agreement": "The functionals agree on the sign at 300 °C, where they differ by up to 2.27 eV, or 24% of its mean size."}, "H2": "none"}, "decomposition_in_the_gas": {"method": "Single points in Gaussian bases in our DFT code, on PBE0-D3(BJ) structures, for the single steps that a search with the learned potential OrbMol-v2 found likeliest. Saddles have transition-state theory's rates, and bonds that break without one a ceiling, from rejoining at every collision. The rates are for 10 Pa of the vapour in 100 Pa of N2, and are forward ones alone, so less is lost where the products rejoin. Surfaces, chains and routes of several steps aren't counted, and can be far faster. Against 5 measured rates of silanes' and aluminium alkyls' eliminations at high pressure, the rates were off by a mean factor of 18.1 in ωB97M-V, 19.8 in PBE0-D3(BJ) and 86.0 in r²SCAN-D4. As free-energy barriers, in ωB97M-V, 8 differences between them of over 0.2 eV (0.68 on average) were 29% off, and 100% had the right sign. So ωB97M-V missed our pass mark (tenfold, with differences under 50% off and 85% right in sign). No transition metal's rate was checked, nor the slowing at low pressure. These rates aren't in the simulation.", "Mo(PhEt)2": {"fastest_at_400_°C": "Mo(PhEt)2 → Mo(cyclo[C(CH2)CHCHCHCHCH])(PhEt) + CH3", "log10 of a ceiling on the calculated channels' forward rate per second at 200, 300 and 400 °C": {"ωB97M-V": [-14.9, -8.8, -4.5], "PBE0-D3(BJ)": [-14.3, -8.4, -4.2], "r²SCAN-D4": [-11.4, -6.0, -2.1], "ωB97M(2)": [-17.5, -11.0, -6.4]}}, "O3": {"fastest_at_400_°C": "O3 → O2 + O", "log10 of a ceiling on the calculated channels' forward rate per second at 200, 300 and 400 °C": {"ωB97M-V": [0.5, 1.8, 2.7], "PBE0-D3(BJ)": [0.5, 1.8, 2.7], "r²SCAN-D4": [-1.4, 0.2, 1.4], "ωB97M(2)": [0.3, 1.6, 2.5], "CCSD(T)": [-1.6, 0.1, 1.3]}}, "H2": {"fastest_at_400_°C": "H2 → 2 H", "log10 of a ceiling on the calculated channels' forward rate per second at 200, 300 and 400 °C": {"ωB97M-V": [-39.8, -31.6, -25.8], "PBE0-D3(BJ)": [-38.0, -30.1, -24.5], "r²SCAN-D4": [-39.4, -31.3, -25.6], "ωB97M(2)": [-39.8, -31.6, -25.8], "CCSD(T)": [-40.2, -31.9, -26.1]}}}}, "simulated_growth": {"about": "Simulated every 25 °C. Growth is the metal's atoms a nm² in the last cycle, and counts from 0.15. It's unlimited, as in chemical vapour deposition, if it's over 30 or if a dose of the precursor by itself still deposits over a quarter as much after 200 to 1,900 s of it, on the shared steps, which lack any traps or routes that this cycle's add. That deposit may then still be changing, by tenfold or more. What one reactant deposits otherwise is named at about that share, and etching is a net loss of the metal. Such rates assume an endless supply of gas. Self-limited growth needn't be saturated, since the cycle may clear the residues that stop a reactant by itself. A window is where growth is self-limited, the metal's share of the deposit is within 9 at.% of the film's, the precursor doesn't go on depositing with its residues, and no foreign solid is named. One is named only if it's favoured at the end of every dose (in unlimited growth, of the precursor's), among the elements and the incomplete set of compounds, nearly all binary, that were calculated. The face also has to hold over one atom a nm² of each of its foreign elements, even if only in whole ligands, so a solid may be favoured within a window too. Of several, the one that gains most for each of its atoms is named, though another may be more stable. Where the cycles swing, and no solid passes that test in all of them, one that passes it in over half of them is named. Wherever growth passed those tests as self-limited, up to five cycles were also run with the precursor's dose 100 times as long, and likewise with that of any co-reactant with Al or Zn. The precursor's part of a deposit is its metal, and that co-reactant's is all the rest. Unless that part was then under 4.5 atoms a nm², or under 7.5 times the usual growth, whole runs followed with the dose 10 and 100 times as long, and one that swings gives its mean. A rise from one length to the next is steep if each usual dose's length adds over 0.15 atoms a nm², and over a quarter of the usual growth. Growth doesn't count as self-limited where that part passes 45 atoms a nm² (80 for the precursor on a metal, with a co-reactant of Si or B, or with one of Al or Zn where the precursor alone deposits under 0.15) with or after a steep rise, even if it then levels off. Where the hundredfold dose gave under 45, but over 13.5 and over 22.5 times the usual growth, a dose 1,000 times as long was run too, which counts only if its own rise is steep. All those runs start from the clean face, which a longer dose can poison sooner, so a rise can be missed. The amounts are given up to 400 °C, and not for the further runs. All four functionals put every checked deposition from a halide, a carbonyl or RuO4 too far uphill, by about half of its enthalpy's mean size, so a lack of growth, or etching, may be false even where they agree.", "doubt": "At 275 and 525 °C in rev-vdW-DF2; 275 and 500 °C in optB88-vdW the deposit rises in step with the precursor's dose, though the precursor alone deposits almost nothing. That run has only the shared steps, and may crowd the precursor's own O, N or Si differently, so either result may be false. As the precursor lands, a ligand already lets go of much of its hold on the metal, so its binding includes that, and its first barriers aren't those of the whole molecule. Whether a search finds such a form is partly chance, and can make similar precursors' binding differ by over 2 eV. The precursor's carbon has no sink in the model's main runs, so any that stays shuts the face, and limits the growth by assumption. A lack of deposition by the precursor alone, or a window's upper end, is therefore no sign that it's stable. In the other limit, if its carbon can also become graphite with no barrier, which may be too easy, the precursor alone first goes on depositing at 50 °C in rev-vdW-DF2. Only bare C atoms and chains become graphite, so any other fragments can jam the face, and delay that by over 100 K. MoO3 leaves as fast as its vapour pressure in the model allows at 625 to 650 °C in rev-vdW-DF2; 300 to 375 °C in RPBE. That rate is an upper bound, and the pressure can be several powers of ten off, so any etching, onset or end of growth there is unsure. Growth counts as self-limited at 425 to 550 °C in r²SCAN+rVV10; 425 to 475 °C in optB88-vdW, though it's unlimited at a lower temperature. Only thresholds tell the two apart, so it may still rise in step with the dose. Growth counts as self-limited at 400 to 475 °C in rev-vdW-DF2, but may not be saturated, since at up to 100 K less the deposit rises steeply with a longer dose. At 325 °C in RPBE the cycles don't settle, but swing, and their mean is given. Such swings need the model's uniform layer, and may not be real. Up to 400 °C the film is etched as MoO3 in only some functionals (325 to 400 °C in RPBE), so that may be their error. At 325 °C that gas's vapour pressure is about 1e-17 Pa in rev-vdW-DF2, 1e-21 Pa in r²SCAN+rVV10, 1e-19 Pa in optB88-vdW and 1e-6 Pa in RPBE. Near or below the simulated amounts of O*, DFT's layers rebuild the face or react, so their saturation is unsure, and a real face may go on reacting. Whether rev-vdW-DF2 has a window rests on which adsorbates are assumed to crowd each other.", "rev-vdW-DF2": {"°C": [100, 150, 200, 250, 300, 350, 400], "Mo in a cycle": [0, 0, 0, 0, 19], "Mo from the precursor alone, with no sink for its carbon": [0, 0, 0], "the same if its residues can form solids": [0, 0, 0, 0, 0, 0], "Mo from the precursor alone, if its residues can form solids, and its carbon graphite, with no barrier": [59, 75], "atoms a nm² in a cycle with longer doses of Mo(PhEt)2": {"275 °C": {"times as long": [100], "Mo": [13, 120, 2000]}, "300 °C": {"times as long": [100], "Mo": [260, 1300]}, "325 °C": {"times as long": [100], "Mo": [25, 160, 1000]}, "350 °C": {"times as long": [100], "Mo": [19, 120, 460]}, "375 °C": {"times as long": [100], "Mo": [15, 90, 120]}}, "C left in broken ligands by its first dose": [16, 16, 16, 16, 16, 16, 16], "at_250_°C_where_the_cycles_give_no_growth": {"left_on_each_nm2": {"MoO(PhEt)*": 1.9, "Mo*": 0.35, "MoO3*": 0.081}}}, "r²SCAN+rVV10": {"outcomes": {"50 to 75 °C": "no growth of Mo, with solid MoO2 favoured", "175 to 275 °C": "no growth of Mo, with solid MoO2 favoured", "300 °C": "growth, with solid MoO2 favoured; the deposit rises steeply with a longer dose of Mo(PhEt)2, to several layers", "325 to 350 °C": "unlimited growth, with solid MoC favoured", "375 to 400 °C": "growth; the deposit rises steeply with a longer dose of Mo(PhEt)2, to several layers", "425 to 550 °C": "self-limited growth", "575 to 625 °C": "growth; the deposit rises steeply with a longer dose of Mo(PhEt)2, to several layers; the precursor by itself deposits more if its residues can form Mo2C", "650 °C": "growth; the deposit rises steeply with a longer dose of Mo(PhEt)2, to several layers; the precursor by itself deposits more if its residues can form MoC"}, "°C": [100, 150, 200, 250, 300, 350, 400], "Mo in a cycle": [0, 0, 0, 0, 34, 13], "Mo from the precursor alone, with no sink for its carbon": [0.0096, 0, 0], "the same if its residues can form solids": [0, 0, 0, 0, 0], "Mo from the precursor alone, if its residues can form solids, and its carbon graphite, with no barrier": [87], "atoms a nm² in a cycle with longer doses of Mo(PhEt)2": {"300 °C, where a longer dose's amounts are still changing": {"times as long": [100], "Mo": [400, 1500]}, "375 °C": {"times as long": [100], "Mo": [17, 110, 390]}, "400 °C": {"times as long": [100], "Mo": [13, 85, 98]}}, "C left in broken ligands by its first dose": [16, 16, 16, 16, 16, 16, 16], "at_275_°C_where_the_cycles_give_no_growth": {"left_on_each_nm2": {"MoO(PhEt)*": 1.9, "Mo*": 0.22}}}, "optB88-vdW": {"°C": [100, 150, 200, 250, 300, 350, 400], "Mo in a cycle": [0, 0, 0, 0, 56, 33], "Mo from the precursor alone, with no sink for its carbon": [0, 0, 0, 0], "Mo from the precursor alone, if its residues can form solids, and its carbon graphite, with no barrier": [260], "atoms a nm² in a cycle with longer doses of Mo(PhEt)2": {"275 °C, where a longer dose's amounts are still changing": {"times as long": [100], "Mo": [320, 3700]}}, "C left in broken ligands by its first dose": [18, 16, 16, 16, 16, 16, 16], "at_250_°C_where_the_cycles_give_no_growth": {"left_on_each_nm2": {"O*": 23, "MoO(PhEt)*": 1.9, "Mo*": 0.47, "MoO3*": 0.13}}}, "RPBE": {"outcomes": {"50 to 300 °C": "no growth of Mo, with solid Mo4O11 favoured", "325 to 400 °C": "etching, with solid Mo4O11 favoured", "425 to 650 °C": "etching"}, "°C": [100, 150, 200, 250, 300, 350, 400], "Mo in a cycle": [0, 0, 0, 0, -0.1, -2.9, -6.4], "Mo from the precursor alone, with no sink for its carbon": [0, 0, 0, 0, 0.011, 0.014, 0.021], "Mo from the precursor alone, if its residues can form solids, and its carbon graphite, with no barrier": [0, 0, 0, 0, 0.011, 0.014, 0.021], "where_the_layer_swings_from_cycle_to_cycle_so_that_the_last_ones'_mean_is_given": "325 °C", "C left in broken ligands by its first dose": [0.0081, 0.014, 0.025, 0.042, 0.046, 0, 0], "at_300_°C_where_the_cycles_give_no_growth": {"left_on_each_nm2": {"O*": 11, "MoO3*": 3.3, "Mo*": 1.1, "MoO(PhEt)*": 0.3}}}}, "one_simulated_cycle": {"about": "Cycle 4 of rev-vdW-DF2's simulation at 375 °C, on each nm². Only the largest amounts are given.", "doses": [{"dose": "Mo(PhEt)2", "gases_given_off_less_taken_up": {"H2(g)": 34, "cyclo[C(CHCH2)CHCHCHCHCH](g)": 25, "Mo(PhEt)2(g)": -15, "PhEt(g)": 3.4, "CO(g)": 1.1, "CO2(g)": 0.019}, "left_after_its_purge": {"MoO2*": 2.9, "C2*": 2.9, "CCCHCHCC*": 1.6, "O*": 1.4, "MoO3*": 1.1, "Mo*": 0.84}}, {"dose": "O3", "gases_given_off_less_taken_up": {"O2(g)": 22000000, "O3(g)": -15000000, "CO2(g)": 15, "H2(g)": 1.6}, "left_after_its_purge": {"O*": 13, "MoO3*": 3.0, "MoO2*": 0.96, "Mo*": 0.84}}, {"dose": "H2", "gases_given_off_less_taken_up": {"H2(g)": -12, "H2O(g)": 12}, "left_after_its_purge": {"MoO2*": 3.2, "O*": 1.5, "MoO3*": 1.2, "Mo*": 0.84}}]}, "simulated_window_up_to_400_°C": {"rev-vdW-DF2": "400 °C", "r²SCAN+rVV10": "none", "optB88-vdW": "none", "RPBE": "none", "agreement": "The functionals disagree on whether there is one.", "rev-vdW-DF2, if every adsorbate crowds every other": "none", "what the precursor's own deposition leaves of each window if its carbon can also become graphite with no barrier": {"rev-vdW-DF2": "none"}, "caveat": "Within rev-vdW-DF2's window, a long dose of the precursor by itself favours solid C. It might go on decomposing on that solid, which the model can't show, so a real window may end far lower.", "solids_within_a_cycle": "At 375 °C rev-vdW-DF2 favours solid MoC after Mo(PhEt)2, by 0.30 eV an atom; and MoO2 after O3, by 1.54 eV an atom. The model keeps such atoms on top, for another dose to remove, so a real film may be less pure, or that solid."}}